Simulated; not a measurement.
{"formula": "RuOF3", "space_group": "P2_12_12_1", "property": "band gap and magnetic moments under pressure", "method": {"name": "r²SCAN, from cells of slightly less and more volume with the shape and atoms relaxed, at 0 K", "program": "dft", "known_error": "In our tests of r²SCAN on nine mostly stiff crystals without moments, the gap's dE/d ln V was on average 1.0 eV from the measured one and its dE/dP 7 meV per GPa, though a soft crystal's error per GPa can be many times that, and those tests say nothing of a magnet's slopes."}, "notes": ["The remaining notes are on the crystal's structure and ground state.", "r²SCAN can choose the wrong magnetic order, or give one to a crystal that really has none."], "caution": "Some of these results are doubtful; see the notes after them.", "values": {"gap_slope_with_pressure_meV_per_GPa": null, "gap_slope_with_log_volume_eV": null, "least_direct_gap_slope_with_log_volume_eV": null, "log_moment_slope_with_log_volume": 0.73, "hydrostatic_bulk_modulus_GPa": 33.0}, "structure": {"cell": {"a": 4.95, "b": 5.409, "c": 8.999}, "sites": [["Ru", "4a", 0.1444, 0.1319, 0.1419], ["O", "4a", 0.0161, 0.4042, 0.2432], ["F", "4a", 0.0351, 0.8699, 0.7439], ["F", "4a", 0.18, 0.6361, 0.4956], ["F", "4a", 0.2221, 0.1111, 0.5179]], "relaxed_in": "r²SCAN", "starting_structure": "a guess, made by putting other elements into another crystal's structure, and relaxing or resizing it with learned potentials"}, "ground_state": {"method": "r²SCAN", "program": "dft", "energy_above_hull_meV_per_atom": 0, "band_gap_eV": 0.98, "magnetic_order": "antiferromagnetic"}, "notes_on_the_results": {"notes": ["With 2% less and more volume (steps of 0.02 in ln V), and the shape and atoms relaxed, in the same magnetic order, the pressure changes by +0.74 and −0.59 GPa, which is a bulk modulus of 33.0 GPa. Each 1% of volume changes a by 0.65%, b by 0.05% and c by 0.30%.", "The r²SCAN gap changes by −28 meV when squeezed and by +38 meV when stretched. Those make no single slope. The squeezed side alone gives a dE/d ln V of 1.40 eV and the stretched side 1.88, and neither counts as a result.", "The least direct gap changes by −38 meV when squeezed and by +48 meV when stretched. Those make no single slope. The squeezed side alone gives a dE/d ln V of 1.92 eV and the stretched side 2.41, and neither counts as a result.", "The integral of the spin density's size, which is 0.40 μB per atom, changes by −1.36% when squeezed and by +1.54% when stretched, so d ln m/d ln V is 0.73.", "The remaining notes are on the crystal's structure and ground state.", "Without a U, the gap in r²SCAN of a compound with moments on an open d shell can be several times too narrow.", "The ground state leaves out spin–orbit coupling, which is strong on Ru, and can change or remove the moments, and with them the order and any gap."]}, "run_times": {"this_property": ["r²SCAN relaxation in a fixed cell, 8 runs (20 atoms, 150 k-points, spin-polarised): from 51 s (3 steps) to 1.8 min (5 steps) on 16 vCPUs (AMD EPYC), summing to 11 min.", "r²SCAN single point with band energies, 3 runs (20 atoms, 150 k-points, bands at 49 k-points, spin-polarised): 33 to 48 s each on 16 vCPUs (AMD EPYC), summing to 1.9 min.", "Together these used 3.4 vCPU-hours."]}}